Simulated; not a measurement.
{"formula": "KTlNiF6", "space_group": "P-31c", "property": "orbital make-up of the electronic states", "method": {"name": "r²SCAN+U (U = 2.4 eV on Ni), with Löwdin's projections of the states", "program": "our DFT code", "known_error": "In our tests on eleven compounds of Cr to Ni, VASP's U, which acts on other orbitals than our DFT code's, gave the d states 1 to 9 points more of the valence edge, in one made the lowest empty state another band's, and moved the d states' centre up by up to 0.4 eV and the anion's p down by up to 0.6 in the five where those were compared, while another choice of orbitals often changes a share by 10 to 60% of itself."}, "notes": ["Our DFT code projects the states on free atoms' orbitals, made orthogonal by Löwdin's method, and our own script averages over energy, so counts and shares are approximate.", "A shell's centre is the mean energy of the middle 80% of its filled states, over all its element's atoms, and its marks are the means around their 10% and 90% points. Its count includes its share of the bonds, so a formally empty shell has one too.", "What a shell has below the lowest energy that is counted, as in the 2s bands of N, O and F, is left out, so its count can be short.", "Energies are from the valence-band top, and states are counted down to −12 eV, or −17 for K 3p and Tl 6s. A shell may have gaps between its marks, so its centre is a mean and needn't be a level. Weight in a distant band can pull a mark far out, and the centre too.", "The U lowers the filled states of the shell that it acts on and raises the empty ones, so these figures depend on its size.", "The shares of the highest filled and the lowest empty state are means over any states that are degenerate with them. Those within 0.3 eV can differ, since a flatter band nearby can outweigh that state.", "The rest of the states lies in shells that aren't named, such as most elements' outer s, or in no orbital, as between the atoms. Most metals' empty p shells aren't projected on, so their neighbours' counts and shares take in part of that weight.", "These states are calculated without spin–orbit coupling, which would split Tl 6p.", "The remaining notes are on the crystal's structure and ground state.", "In our tests on five chlorides and bromides, the gap in r²SCAN with a U was up to 1.5 eV too narrow. We have tested no fluoride, whose gap may be several eV too narrow.", "r²SCAN+U can choose the wrong magnetic order, or give one to a crystal that really has none."], "caution": "The crystal's structure or ground state is in some doubt; see the notes after the results.", "structure": {"cell": {"a": 5.591, "c": 11.171}, "sites": [["K", "2b", 0, 0, 0], ["Tl", "2c", "1/3", "2/3", 0.25], ["Ni", "2d", "2/3", "1/3", 0.25], ["F", "12i", 0.0226, 0.3811, 0.6497]], "relaxed_in": "r²SCAN+U (U = 2.4 eV on Ni)", "starting_structure": "a calculated one from the Alexandria database"}, "values": {"filled_shells": {"K 3p": {"electrons_per_atom": 6.0, "centre_eV": -10.0, "lower_mark_eV": -10.0, "upper_mark_eV": -9.9}, "Tl 6s": {"electrons_per_atom": 0.7, "centre_eV": -5.43, "lower_mark_eV": -5.5, "upper_mark_eV": -4.2}, "Tl 6p": {"electrons_per_atom": 0.5, "centre_eV": -3.35, "lower_mark_eV": -4.0, "upper_mark_eV": -1.7}, "Ni 3d": {"electrons_per_atom": 8.1, "centre_eV": -1.32, "lower_mark_eV": -4.3, "upper_mark_eV": 0.0}, "F 2p": {"electrons_per_atom": 5.7, "centre_eV": -2.44, "lower_mark_eV": -4.3, "upper_mark_eV": -1.0}}, "shares_within_0.3_eV_of_the_valence_band_top_percent": {"Ni 3d": 65, "F 2p": 33, "the rest": 1}, "shares_within_0.3_eV_of_the_conduction_band_bottom_percent": {"Tl 6s": 42, "F 2p": 27, "Tl 6p": 1, "Ni 3d": 1, "the rest": 30}, "shares_of_the_highest_filled_state_percent": {"Ni 3d": 77, "F 2p": 23}, "shares_of_the_lowest_empty_state_percent": {"Tl 6s": 38, "F 2p": 24, "the rest": 37}, "other_spins_edge_below_the_valence_band_top_eV": 0.12, "other_spins_edge_above_the_conduction_band_bottom_eV": 0.05, "top_and_bottom_have_opposite_spins": true}, "ground_state": {"method": "r²SCAN+U", "program": "our DFT code", "energy_above_hull_meV_per_atom": 38, "magnetic_order": "ferromagnetic", "kind_of_order_is_decided_in_this_method": false}, "notes_on_the_results": {"notes": ["The highest energy at which K 3p holds most of the states is −9.93 eV, and the next band begins 0.50 eV above that.", "The remaining notes are on the crystal's structure and ground state.", "The magnetic order is undecided, since the lowest states are too close to rank with confidence."]}, "run_times": {"this_property": ["Our DFT code, r²SCAN+U single point with density of states (18 atoms, 75 k-points, 720-point k-mesh for the density of states, spin-polarised): 27 s on 16 vCPUs (AMD EPYC)."]}}